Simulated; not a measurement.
{"formula": "ZnMnInS4", "space_group": "Imma", "property": "Bader charges", "method": {"name": "r²SCAN, with Bader's analysis of the density", "program": "our DFT code", "known_error": "In our tests on over 100 crystals, our DFT code's and VASP's mean charges of an element differed by 0.01 e in the median, and by about 0.3 e at most, in perchlorates, where our DFT code's match a calculation with all the electrons."}, "notes": ["A Bader charge is not an oxidation state: in a salt it's usually smaller, and in an alloy it also counts how the atoms share the space.", "Our own script averages the atoms' charges, and gives any maximum of the density on a bond between two like atoms of a non-metal or metalloid to those atoms.", "Electrons between the atoms, as in an electride, count as an atom's unless the density has a maximum there.", "The remaining notes are on the crystal's structure and ground state.", "Without a U, r²SCAN can turn an insulating sulfide or selenide with moments into a metal, as r²SCAN did GaV₄S₈ in our tests, though most such metals had no gap in HSE06 either.", "r²SCAN can give a metal moments that are too large, or that the real one lacks, and can choose the wrong order."], "values": {"mean_charges_e": {"Zn": 0.98, "Mn": 1.37, "In": 1.47, "S": -0.95}, "mean_basin_volumes_Å3": {"Zn": 13.9, "Mn": 10.3, "In": 14.4, "S": 25.3}}, "structure": {"cell": {"a": 7.364, "b": 7.462, "c": 10.196}, "sites": [["Zn", "4e", 0, 0.25, 0.626], ["Mn", "4c", 0.25, 0.25, 0.25], ["In", "4a", 0, 0, 0], ["S", "8h", 0, 0.0193, 0.2535], ["S", "8i", 0.2449, 0.25, 0.0135]], "relaxed_in": "r²SCAN", "starting_structure": "a calculated one from the Alexandria database"}, "ground_state": {"method": "r²SCAN", "program": "our DFT code", "energy_above_hull_meV_per_atom": 51, "magnetic_order": "ferromagnetic"}, "run_times": {"this_property": ["Our DFT code, r²SCAN single point with Bader charges (14 atoms, 384 k-points, spin-polarised): 38 s on 16 vCPUs (AMD EPYC)."]}}